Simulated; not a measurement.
{"formula": "DyFeGe2O7", "space_group": "C2/m", "property": "effective masses", "method": {"name": "r²SCAN+U without spin–orbit coupling or phonons, as the bare bands' conductivity masses, averaged over each edge's carriers at 300 K", "program": "Our DFT code and BoltzTraP2 26.3.1"}, "notes": ["A carrier's mass is the harmonic mean over directions.", "The distance to the next band is the least at one k-point, among the states within 0.1 eV of the edge.", "Real 4f levels, which are left out, can lie within the gap, and then take the place of a band edge.", "The moments are held in their order, which a real crystal may have lost at 300 K. Another order, even of nearly the same energy, can halve or double a heavy mass.", "Values are capped at 50 mₑ. A heavier mass is only rough, and the interpolation's noise can make it far too light.", "These masses can depend strongly on the U, and with the same U two codes differed by a quarter in one of our tests. Real carriers in such a crystal may hop as small polarons, which are left out.", "The remaining notes are on the crystal's structure and ground state.", "Dy is calculated as trivalent, with its 4f electrons held in the core, so their moment and levels are left out. Its PAW file is pslibrary's, regenerated with an added f projector that was set by agreement with VASP.", "In our tests on oxides, the gap in r²SCAN with a U missed measured ones by 0.5 eV on average, and was about as often too wide as too narrow.", "r²SCAN+U can choose the wrong magnetic order, or give one to a crystal that really has none."], "caution": "Some of these results are doubtful; see the notes after them.", "structure": {"cell": {"a": 10.765, "b": 8.5, "c": 6.708, "beta": 117.71}, "sites": [["Dy", "4g", 0, 0.2116, 0], ["Fe", "4h", 0, 0.3028, 0.5], ["Ge", "4i", 0.2212, 0, 0.5154], ["Ge", "4i", 0.3002, 0, 0.0705], ["O", "4i", 0.1301, 0, 0.0309], ["O", "4i", 0.3166, 0, 0.8142], ["O", "4i", 0.3686, 0, 0.4656], ["O", "8j", 0.1124, 0.1651, 0.4024], ["O", "8j", 0.1128, 0.3213, 0.8298]], "relaxed_in": "r²SCAN+U (U = 2.5 eV on Fe)", "starting_structure": "a calculated one from the Materials Project"}, "values": {"electron_mass_mₑ": "over 50", "electron_masses_by_direction_mₑ": {"at 13° from a": "over 50", "at 13° from the normal to the ab plane": "over 50", "along b": "over 50"}, "electron_density_of_states_mass_mₑ": 28, "effective_density_of_conduction_states_at_300_K_per_cm3": 3.7e+21, "distance_to_the_next_conduction_band_of_its_spin_eV": 0.0, "hole_mass_mₑ": 12, "hole_masses_by_direction_mₑ": {"along b": 6.2, "along a": 14, "normal to the ab plane": 33}, "hole_density_of_states_mass_mₑ": 9.7, "effective_density_of_valence_states_at_300_K_per_cm3": 7.6e+20, "distance_to_the_next_valence_band_of_its_spin_eV": 0.0}, "ground_state": {"method": "r²SCAN+U", "program": "our DFT code", "energy_above_hull_meV_per_atom": 25, "magnetic_order_without_4f_moments": "antiferromagnetic"}, "notes_on_the_results": {"notes": ["Electrons: 69 mₑ at 13° from a, 250 at 13° from the normal to the ab plane and 320 along b, with a harmonic mean of 140. Their density-of-states mass, with all bands and valleys, is 28.0 mₑ. At the edge's own wavevector, the next band of its spin lies 0.02 eV higher. Among the states within 0.1 eV of the edge, that vertical distance falls to zero.", "The magnetic cell is twice as large as the crystal's primitive cell. That folds the bands, so the next band can be the same one, brought from another wavevector.", "The remaining notes are on the crystal's structure and ground state.", "The crystal's relaxation began in space group P2_1/m with 44 atoms in the primitive cell, and ended within 0.03 Å of the higher symmetry of space group C2/m."], "on_the_method": {"known_error": "We have no test on magnets or on bands as narrow as its electrons' and holes', whose masses depend strongly on the functional and the U, and whose real carriers often hop as small polarons."}}, "run_times": {"this_property": ["Our DFT code, r²SCAN+U single point with band energies, 7 runs (44 atoms, 75 k-points, spin-polarised): from 42 s (bands at 30 k-points) to 2.5 min (bands at 177 k-points) on 16 vCPUs (AMD EPYC), summing to 13 min.", "BoltzTraP2, band interpolation and Boltzmann transport (44 atoms, 28 bands, 192 irreducible k-points): 6 s on 4 vCPUs (AMD EPYC).", "Together these used 3.5 vCPU-hours."]}}